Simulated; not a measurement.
{"formula": "YCuOS", "space_group": "P4/nmm", "property": "large polarons", "method": {"name": "r²SCAN, by Fröhlich's model and Feynman's solution of it, from the band masses, the Born charges and the vibrations at Γ", "program": "dft", "known_error": "In our tests on six simple semiconductors and halides, the electrons' coupling lay within 20% of the value that follows from measurements in five (listed by Devreese, arXiv:cond-mat/0004497) and was half of it in CuCl (whose measured phonon we took from memory), and holes, edges of d or f bands and compounds of Pb, Bi or Po weren't tested."}, "notes": ["Masses are in electron masses, at the polar phonons' energy from each band edge, and α is the Fröhlich coupling. The model leaves out short-range forces, which can trap a carrier whatever its α.", "The remaining notes are on the crystal's structure and ground state.", "r²SCAN puts Cu's and Ag's filled d levels too high, so such a compound's gap is typically 0.6 to 1.1 eV too narrow, and can close."], "structure": {"origin_choice": 2, "cell": {"a": 3.809, "c": 8.348}, "sites": [["Y", "2c", 0.25, 0.25, 0.3636], ["Cu", "2a", 0.75, 0.25, 0], ["O", "2b", 0.75, 0.25, 0.5], ["S", "2c", 0.25, 0.25, 0.8262]], "relaxed_in": "r²SCAN", "starting_structure": "a calculated one from the Open Quantum Materials Database"}, "values": {"electron_frohlich_coupling": 1.24, "electron_polaron_binding_meV": 51, "electron_polaron_mass_m_e": 0.47, "hole_frohlich_coupling": 2.31, "hole_polaron_binding_meV": 97, "hole_polaron_mass_m_e": 1.9, "mean_longitudinal_polar_phonon_meV": 40}, "ground_state": {"method": "r²SCAN", "program": "dft", "energy_above_hull_meV_per_atom": 36, "magnetic_order": "none"}, "notes_on_the_results": {"notes": ["ε∞ is 6.45 and ε₀ is 20.9, and 1/ε∞ − 1/ε₀, as a mean over directions, is 0.106. The longitudinal polar modes that screen most lie between 21 and 72 meV. One mean stands for them only roughly.", "Electrons, at Γ: the conductivity mass is 0.37, and α uses ⟨√m⟩² = 0.38. Summed over the polar modes, α is 1.24, and with a mean phonon of 41 meV the length √(ħ/2mω) is 15.8 Å. The polaron is bound by 51.1 meV, and its mass is 0.47.", "Holes, at Γ: the conductivity mass is 1.1, and α uses ⟨√m⟩² = 1.3, over 2 bands. Summed over the polar modes, α is 2.31, and with a mean phonon of 41 meV the length √(ħ/2mω) is 8.4 Å. The polaron is bound by 97.0 meV, and its mass is 1.9. With the band's anisotropy, the coupling is taken to add to the polaron's mass as α = 2.74 would in a round band. The bands' mixing, which is left out, would make the polaron heavier. By direction and band, the masses run from about 0.39 to 4.0 or more, so one mass stands for them only roughly."]}, "run_times": {"this_property": ["r²SCAN DFPT Γ-point phonons, permittivity and Born charges with their ground state (8 atoms, 128 k-points, further k-points of its own for the field's response): 25 s on 16 vCPUs (Intel Xeon).", "r²SCAN single point with band energies (8 atoms, 72 k-points, bands at 49 k-points): 17 s on 4 vCPUs (Intel Xeon).", "Together these used 7.8 vCPU-minutes."]}}